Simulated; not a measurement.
{"formula": "C7H8N2O4", "space_group": "P-1", "property": "relaxed structure and formation energy", "method": {"name": "r²SCAN+rVV10", "program": "dft", "known_error": "On molecular and organic crystals with hydrogen in our tests, none with a Hubbard U, it put 14 formation energies 0.1 eV per atom below their measured enthalpies, and made volumes 5% too small, on average. Its competing phases and elements may have used any of our builds. Put on one zero, their energies agreed within 0.13 meV per atom in nine of ten, but about one magnetic run in fifty ended in another state."}, "notes": ["The hull is built from a list of measured and predicted phases of these elements, in the same method. Most of those were relaxed by a learned potential and then loosely by DFT, which in a few left the potential's cell as it was.", "The formation energy leaves out zero-point energy, which matters with so much hydrogen, and in our tests those of compounds rich in N–H bonds lay 0.06 to 0.19 eV per atom below their measured enthalpies.", "The cohesive energy is relative to free atoms, and not to free molecules.", "An organic compound can lie far above the hull and still keep, since its bonds change only over high barriers.", "The groups are judged by their atoms' distances, and leave out bonds to metals.", "A label such as C1 counts that element's sites, in the structure's order.", "The formation energy is relative to graphite, H₂ molecules, O₂ molecules and N₂ molecules.", "Our list of phases has no other structure of this formula, so none was compared.", "In a crystal of molecules, the gap in r²SCAN+rVV10 was typically 35 to 45% narrower than by G₀W₀ in our tests."], "structure": {"cell": {"a": 7.432, "b": 7.397, "c": 8.222, "alpha": 71.98, "beta": 82.66, "gamma": 65.68}, "sites": [["C", "2i", 0.0716, 0.3731, 0.298], ["C", "2i", 0.1267, 0.6169, 0.7253], ["C", "2i", 0.166, 0.2843, 0.4476], ["C", "2i", 0.1857, 0.0948, 0.0236], ["C", "2i", 0.1902, 0.9418, 0.1691], ["C", "2i", 0.3665, 0.271, 0.4719], ["C", "2i", 0.3873, 0.7973, 0.9804], ["H", "2i", 0.0978, 0.2149, 0.5601], ["H", "2i", 0.1387, 0.4405, 0.1835], ["H", "2i", 0.1102, 0.2602, -0.0063], ["H", "2i", 0.1229, 0.9463, 0.2924], ["H", "2i", 0.3474, 0.6785, 0.6119], ["H", "2i", 0.3502, 0.0744, 0.7863], ["H", "2i", 0.3572, 0.6127, 0.2244], ["H", "2i", 0.4898, 0.6857, 0.9192], ["O", "2i", 0.2062, 0.5388, 0.8663], ["O", "2i", 0.2066, 0.6985, 0.5852], ["O", "2i", 0.4452, 0.1755, 0.6156], ["O", "2i", 0.449, 0.3572, 0.3442], ["N", "2i", 0.3096, 1.0005, 0.9082], ["N", "2i", 0.3162, 0.7586, 0.1384]], "relaxed_in": "r²SCAN+rVV10", "before_relaxation": {"source": "a measured one from the Crystallography Open Database", "space_group": "P-1", "cell": {"a": 7.479, "b": 7.752, "c": 8.423, "alpha": 69.69, "beta": 81.42, "gamma": 66.19}, "sites": [["C", "2i", 0.0615, 0.3754, 0.2954], ["C", "2i", 0.1358, 0.6144, 0.7298], ["C", "2i", 0.1542, 0.2845, 0.4395], ["C", "2i", 0.2006, 0.0786, 0.0293], ["C", "2i", 0.2089, 0.9285, 0.1717], ["C", "2i", 0.3525, 0.2741, 0.4652], ["C", "2i", 0.3781, 0.8027, 0.9769], ["H", "2i", 0.0927, 0.2222, 0.5322], ["H", "2i", 0.123, 0.4376, 0.2026], ["H", "2i", 0.1342, 0.2135, 0.0147], ["H", "2i", 0.15, 0.9391, 0.2751], ["H", "2i", 0.3224, 0.6913, 0.6157], ["H", "2i", 0.3267, 0.0605, 0.8063], ["H", "2i", 0.3473, 0.6397, 0.2063], ["H", "2i", 0.456, 0.7119, 0.9219], ["O", "2i", 0.2127, 0.5316, 0.8671], ["O", "2i", 0.2145, 0.7024, 0.5933], ["O", "2i", 0.4232, 0.1833, 0.6083], ["O", "2i", 0.4363, 0.36, 0.3398], ["N", "2i", 0.3081, 0.996, 0.9092], ["N", "2i", 0.3197, 0.758, 0.1362]]}}, "values": {"formation_energy_eV_per_atom": -0.448, "energy_above_hull_meV_per_atom": 203, "cohesive_energy_eV_per_atom": 4.91, "band_gap_eV": 2.79, "gap_is_direct": true, "least_direct_gap_eV": 2.79, "density_g_per_cm3": 1.56, "volume_Å3_per_atom": 9.33, "magnetic_order": "none", "covalent_groups_of_non_metals_per_formula_unit": {"C4H3O4": 1, "C3H5N2": 1}, "dimensions_of_bonding": 0, "is_polar": false, "nearest_neighbours_Å": {"H–N": 1.03, "H–O": 1.04, "C–H": 1.08, "C–O": 1.23}, "neighbours": {"C1 and C3": "1 H at 1.08 to 1.09 Å and 2 C at 1.33 to 1.49 Å (C–C–C 123 to 124°)", "C2 and C6": "2 O at 1.23 to 1.32 Å (124° apart) and 1 C at 1.48 to 1.49 Å", "C4 and C5": "1 H at 1.08 Å, 1 C at 1.36 Å and 1 N at 1.37 to 1.38 Å (C–C–N 107°)", "C7": "1 H at 1.08 Å and 2 N at 1.33 Å (N–C–N 108°)", "H1, H2, H3, H4 and H8": "1 C at 1.08 to 1.09 Å", "H5": "1 O at 1.04 Å, facing 1 O at 1.50 Å (O–H···O 178°)", "H6 and H7": "1 N at 1.03 to 1.06 Å, facing 1 O at 1.60 to 1.72 Å (N–H···O 171 to 172°)", "O1, O3 and O4": "1 C at 1.23 to 1.28 Å", "O2": "1 H at 1.04 Å and 1 C at 1.32 Å", "N1 and N2": "1 H at 1.03 to 1.06 Å and 2 C at 1.33 to 1.38 Å (C–N–C 109°)"}, "lowest_mixture_of_other_formulas": [{"formula": "NH4HCO3", "space_group": "Pccn", "share_of_atoms": 0.476, "formation_energy_eV_per_atom": -0.965, "structure_is_from": "the Materials Project"}, {"formula": "NH4CH2O2N", "space_group": "Ibam", "share_of_atoms": 0.262, "formation_energy_eV_per_atom": -0.731, "structure_is_from": "the Materials Project"}, {"formula": "C", "share_of_atoms": 0.262}], "energy_above_that_mixture_meV_per_atom": 203}, "measured": ["Measured at 294 K: a = 7.479 Å, b = 7.752 Å, c = 8.423 Å, α = 69.69°, β = 81.42° and γ = 66.19° (Moreno-Fuquen et al., Acta Crystallographica E, 2009; COD 2223904). The relaxed volume is 6.5% smaller. In the measured cell, the relaxed fractional coordinates put every atom but H within 0.17 Å of its measured place, and every H within 0.33 Å. A measured place of H is often rough, above all where it was found with X-rays, which hardly see H and put it too near the atom that it is bonded to.", "Measured: volume 9.98 Å³/atom (294 K, diffraction)."], "notes_on_the_results": {"notes": ["DFT reaches this structure both by itself and after a learned potential has taken the relaxation's first steps. No distortion of lower symmetry was looked for, except any that an order of spins or orbitals brings, so the crystal may be unstable against one.", "Its volume ends 7% smaller than in the measured structure from which it began. The calculation leaves out thermal and zero-point expansion.", "The strongest bonds, judged by their lengths, form separate C₄H₃O₄ and C₃H₅N₂ groups, and the shortest contact between those is H–O at 1.50 Å. That joins two of one kind of part, and not parts of different kinds. Between atoms other than H it is O–O at 2.53 Å.", "No moments survive from a start with parallel spins.", "The band gap is direct, at the zone-boundary point k = (0.5, 0.5, 0.5). Here k is in the reciprocal axes of the conventional cell."]}, "run_times": {"relaxation_and_ground_state": ["The learned potential PET-MAD, first guess at the structure, which DFT may not use (42 atoms): 25 s on 4 vCPUs (AMD EPYC).", "r²SCAN+rVV10 single point, 2 runs (42 atoms, 3×3×3 k-mesh, spin-polarised): 8 to 10 s each on 16 vCPUs (AMD EPYC).", "r²SCAN+rVV10 relaxation, 4 runs (42 atoms): from 15 s (3×3×3 k-mesh, 7 steps) to 26 s (3×3×3 k-mesh, 14 steps) on 16 vCPUs (AMD EPYC), summing to 77 s.", "r²SCAN+rVV10 single point with band energies, 3 runs (42 atoms, 3×3×3 k-mesh): from 7 s (bands at 38 k-points) to 18 s (bands at 120 k-points) on 16 vCPUs (AMD EPYC), summing to 33 s.", "Together these used 36 vCPU-minutes."]}}